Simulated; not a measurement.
{"step": "cyclo[C(CHCH)CCHCHCHCH]* → cyclo[C(CCH)CCHCHCHCH]* + H*", "face": "Ru(10-15)", "about": "Part of a network of reactions for the thermal atomic layer deposition of Ru on itself. The slab was cut from the crystal at rev-vdW-DF2's lattice (a = 2.711, c = 4.276 Å), and is 7.2 Å thick, with its lowest 50% of atoms held. It has narrow (0001) terraces, between steps of both close-packed sorts. In rev-vdW-DF2's tests of this slab with Cl, CO and an adatom, a finer k-mesh than the energies' moved an energy of adsorption by up to 0.01 eV (0.6%), a wider cell (where the site was the same) by 0.01 eV (0.6%), and more held layers by 0.13 eV (7.0%), where the percentages are of those energies' mean size.", "method": "Plane-wave PAW DFT in our DFT code. rev-vdW-DF2 made the structures and vibrations, from starts that learned potentials proposed, and r²SCAN+rVV10, optB88-vdW and RPBE are single points on those structures. optB88-vdW is close kin to rev-vdW-DF2, so their agreement shows little, and RPBE has no dispersion, so it binds large fragments too weakly. A star marks what is adsorbed. Each fragment is alone in its cell on a clean face, where a film that grows is crowded and rough. Energies are electronic, with no zero-point energy unless they say so. The slab is Ru80, with its lowest 40 atoms held, in a cell of 1.35 nm² by 22.5 Å, with a dipole correction. Its k-mesh is 2×2 shifted for structures and 3×3 for energies, which are extrapolated from a Gaussian smearing of 0.2 eV. Each energy had a search for lower electronic states. rev-vdW-DF2's also tested for a magnet, and the other methods have spin only where it found one. Wavenumbers are with the slab held still, so by the reduced mass the stretch of a bond to one of its atoms is too low, by up to about half where that atom is much the lighter. Reactants and products are each at their lowest found, and apart, from runs that aren't among those timed here. Atoms count as bonded within 1.22 times the sum of their covalent radii plus 0.1 Å, and hollows of different stacking aren't told apart.", "search": "The learned potential PET-MAD began 18 scans and 40 guesses with the bonds half made, and refined the lowest, which it also tried at 24 other places. Another learned potential climbed from 32 copies of the lowest tops. DFT tried 1 of the lowest paths, and a lower one may exist. Moves between sites and conformers are taken to be faster than the step. One calculator jumped between all these structures, which is the likely cause of any warning on its trajectory's energy.", "known_errors": ["Against 15 barriers of small molecules on Ru, Rh, Ir and NiAl, derived from measurements (three are those of functionals that match molecular beams, one of them RPBE), the mean absolute error was 0.41 eV (46% of the mean size) in rev-vdW-DF2, 0.50 (55%) in r²SCAN+rVV10, 0.35 (39%) in optB88-vdW and 0.16 (18%) in RPBE. On average rev-vdW-DF2 put the 7 from the gas 0.56 eV (77%) too low, the 5 splittings on the surface 0.29 eV (31%) too low and the 3 recombinations 0.28 eV (22%) too high. In rev-vdW-DF2, 29 differences between them of over 0.2 eV (0.87 on average) were 58% off, and 86% had the right sign. So rev-vdW-DF2 missed our pass mark (0.2 eV and 25%, with differences under 50% off and 85% right in sign). RPBE met it. Trends between faces are barely tested. No measured case had a halogen, a precursor or a large ligand, or was on Mo or a silicide.", "A random 162 steps were searched again on PET-MAD alone, about three times as hard and from another seed. In rev-vdW-DF2 its top was over 0.1 eV lower (about 14% of a typical barrier) in 24, and that much higher in 11. Only 10 of the lower ones were converged saddles that lead to the products, and those were at most 0.5 eV lower.", "As a test of the program alone, VASP made r²SCAN+rVV10 single points on the same structures for 1099 steps of smaller fragments without spin. Its barriers differed from our DFT code's by a mean 0.004 eV (0.6% of their mean size), and by at most 0.03."], "outcome": "The top is a saddle that was converged on DFT's forces, with a negative curvature along its mode. DFT relaxations from its two sides gave the structures before and after it. Those could stop at 0.05 eV/Å, so either may be a shelf and no true minimum.", "top_above_the_reactants_eV": {"rev-vdW-DF2": 0.25, "r²SCAN+rVV10": 0.25, "optB88-vdW": 0.27, "RPBE": 0.25, "range": "0.02 eV, 8% of their mean size (0.02 eV without RPBE)"}, "reaction_energy_eV": {"rev-vdW-DF2": -0.4, "r²SCAN+rVV10": -0.43, "optB88-vdW": -0.39, "RPBE": -0.41, "range": "0.04 eV, 10% of their mean size (0.04 eV without RPBE)", "signs": "agree"}, "rates": {"about": "By transition-state theory, at kT/h over the highest in free energy of the top and the two sides, with no tunnelling, diffusion or count of equivalent paths. Where two fragments meet, a constant is per site, and is to be multiplied by both coverages. The adsorbate's atoms vibrate harmonically on a rigid slab, with imaginary modes and those under 50 cm⁻¹ raised to that, which understates the entropy of what is loosely bound.", "°C": [200, 300, 400], "forward": {"rev-vdW-DF2_zero_point_change_to_the_top_eV": -0.12, "rev-vdW-DF2_prefactor_over_the_top_at_300_°C_per_s": "9.1e+12", "log10_rate_constant_per_s": {"rev-vdW-DF2": [11.5, 11.8, 12.1], "r²SCAN+rVV10": [11.4, 11.7, 12.0], "optB88-vdW": [11.2, 11.6, 11.8], "RPBE": [11.4, 11.7, 12.0], "range": [0.3, 0.2, 0.3], "range_without_RPBE": [0.3, 0.2, 0.3]}}, "backward": {"rev-vdW-DF2_zero_point_change_to_the_top_eV": -0.01, "rev-vdW-DF2_prefactor_over_the_top_at_300_°C_per_s": "7.0e+12", "log10_rate_constant_per_s": {"rev-vdW-DF2": [6.1, 7.3, 8.1], "r²SCAN+rVV10": [5.6, 6.9, 7.8], "optB88-vdW": [5.8, 7.1, 8.0], "RPBE": [5.9, 7.1, 8.0], "range": [0.5, 0.4, 0.3], "range_without_RPBE": [0.5, 0.4, 0.3]}}}, "in_rev-vdW-DF2": {"apart": {"cyclo[C(CHCH)CCHCHCHCH]*": "C to 2 Ru (×2); H to 1 Ru; C to 1 Ru (×5); C to 3 Ru", "cyclo[C(CCH)CCHCHCHCH]*": "C to 2 Ru; C to 3 Ru (×2); C to 1 Ru (×5)", "H*": "H to 2 Ru"}, "along_the_path": {"before": {"eV_against_the_top_on_the_structures_mesh": -0.24, "parting_C3–H4_Å": 1.16, "bonded": "C to 2 Ru (×2); H to 1 Ru; C to 1 Ru (×5); C to 3 Ru"}, "top": {"eV_against_the_top_on_the_structures_mesh": 0.0, "parting_C3–H4_Å": 1.57, "bonded": "C to 2 Ru; C to 3 Ru (×2); H to 1 Ru; C to 1 Ru (×5)"}, "after": {"eV_against_the_top_on_the_structures_mesh": -0.6, "parting_C3–H4_Å": 2.99, "bonded": "C to 2 Ru; C to 3 Ru (×2); H to 3 Ru; C to 1 Ru (×5)"}}, "at_the_top": {"bonds_to_the_slab_Å": {"C1–Ru(s)": [2.1, 2.1], "C3–Ru(s)": [2.1, 2.3, 2.52], "H4–Ru(s)": [1.68], "C5–Ru(s)": [2.3], "C6–Ru(s)": [2.04, 2.45, 2.47], "C7–Ru(s)": [2.34], "C9–Ru(s)": [2.13], "C11–Ru(s)": [2.47], "C13–Ru(s)": [2.11]}, "own_bonds_Å": {"C1–C3": 1.46, "C3–C5": 1.45, "C5–C6": 1.46, "C6–C7": 1.44, "C7–C9": 1.46, "C9–C11": 1.44, "C5–C13": 1.47, "C11–C13": 1.44}, "bader_charge_e": -1.2, "bader_charges_e": {"C1": -0.34, "C3": -0.23, "C5": -0.09, "C6": -0.26, "C7": -0.12, "C9": -0.13, "C11": -0.11, "C13": -0.13}, "work_function_eV": {"clean": 4.87, "with_it": 4.35}, "d_band_centre_of_the_bonded_atoms_when_clean_eV": -1.45, "largest_move_of_a_slab_atom_Å": 0.18, "wavenumbers_cm-1": "829i 117 179 259 262 296 332 366 422 443 475 489 538 576 589 615 630 681 723 762 765 802 860 925 957 985 1032 1051 1109 1138 1232 1264 1301 1325 1366 1402 1768 2944 2954 3030 3043 3090", "structure_Å": "C1 0.00 0.00 0.60; H2 -0.45 0.69 1.33; C3 -0.60 -1.32 0.46; H4 -2.07 -1.38 1.02; C5 0.07 -2.55 0.85; C6 -0.50 -3.85 0.51; C7 0.20 -5.04 0.94; H8 -0.38 -5.95 1.12; C9 1.47 -4.96 1.65; H10 1.75 -5.81 2.28; C11 2.03 -3.67 1.94; H12 2.86 -3.61 2.64; C13 1.30 -2.46 1.64; H14 1.44 -1.59 2.29; Ru(s) -0.33 0.29 -1.46; Ru(s) 1.91 0.49 -0.12; Ru(s) 0.04 -2.44 -1.45; Ru(s) -2.40 -1.34 -0.63; Ru(s) 0.30 -5.15 -1.40; Ru(s) -2.14 -4.04 -0.68; Ru(s) 2.69 -4.92 -0.09; Ru(s) 2.45 -2.18 -0.10"}}, "run_times": ["a search for a fragment's poses with the learned potential PET-MAD (94 atoms): 669 s on 16 vCPUs (Intel Xeon).", "a search for a step's saddles with the learned potential PET-MAD (94 atoms): 1,516 s on 16 vCPUs (AMD EPYC).", "rev-vdW-DF2 search for a saddle and its ends in our DFT code, with the learned potential PET-MAD choosing the steps (94 atoms): 637 s on 16 vCPUs (Intel Xeon).", "rev-vdW-DF2 relaxation of a slab in our DFT code (80 atoms): 45 s on 16 vCPUs (AMD EPYC).", "rev-vdW-DF2 single point on a slab in our DFT code, with a search for lower electronic states, 3 runs (80 to 94 atoms): 29 to 407 s each on 16 vCPUs (AMD EPYC).", "r²SCAN+rVV10 single point on a slab in our DFT code, with a search for lower electronic states, 2 runs (80 to 94 atoms): 156 to 287 s each on 16 vCPUs (AMD EPYC, Intel Xeon).", "optB88-vdW single point on a slab in our DFT code, with a search for lower electronic states, 2 runs (80 to 94 atoms): 54 to 95 s each on 16 vCPUs (AMD EPYC, Intel Xeon).", "RPBE single point on a slab in our DFT code, with a search for lower electronic states, 2 runs (80 to 94 atoms): 37 to 72 s each on 16 vCPUs (AMD EPYC, Intel Xeon).", "searches for saddles and their ends with a learned potential, and not DFT (94 atoms): 44 s on one shared H100.", "rev-vdW-DF2 force constants of an adsorbate by finite differences in our DFT code, 3 runs (94 atoms): 687 to 1,347 s each on 16 vCPUs (AMD EPYC, Intel Xeon)."]}